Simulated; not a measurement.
{"formula": "C8H16N2O4", "space_group": "P2_1", "property": "electric field gradients and quadrupole couplings", "method": {"name": "r²SCAN+rVV10", "program": "dft", "known_error": "In our tests on 74 crystals, 83 quadrupole couplings of various elements lay typically 10% from the measured ones, and within 25% four times in five, though small ones can be far off."}, "notes": ["The gradients are for atoms at rest. Vzz is the tensor's principal value of largest size. A coupling is the size of eQVzz/h, for the isotope's tabulated quadrupole moment Q (Stone, IAEA, INDC(NDS)-0833, 2021). A site's number counts its element's sites in the structure's order.", "Our tests had no ²H, and no ¹⁴N in a molecule. Where water or a CH₃, NH₃ or NH₄ group turns, a measured coupling is an average, and can be far smaller.", "The remaining notes are on the crystal's structure and ground state.", "In a crystal of molecules, the gap in r²SCAN+rVV10 was typically 35 to 45% narrower than by G₀W₀ in our tests."], "caution": "Some of these results are doubtful; see the notes after them.", "structure": {"cell": {"a": 5.389, "b": 6.179, "c": 15.234, "beta": 99.01}, "sites": [["C", "2a", 0.0348, 0, 0.2056], ["C", "2a", 0.0672, 0.6343, 0.4327], ["C", "2a", 0.171, 0.5282, 0.3556], ["C", "2a", 0.2093, 0.5593, 0.8538], ["C", "2a", 0.222, 0.4274, 0.9398], ["C", "2a", 0.2426, 0.7056, 0.2928], ["C", "2a", 0.3591, 0.6108, 0.2152], ["C", "2a", 0.3908, 0.3806, 0.3908], ["H", "2a", 0.022, 0.4299, 0.3174], ["H", "2a", 0.0133, 0.5117, 0.4776], ["H", "2a", 0.0433, 0.446, 0.9651], ["H", "2a", 0.0244, 0.8466, 0.8751], ["H", "2a", 0.0968, 0.2347, 0.59], ["H", "2a", 0.148, 0.25, 0.7466], ["H", "2a", 0.2116, 0.7362, 0.4707], ["H", "2a", 0.2448, 0.2567, 0.9242], ["H", "2a", 0.2876, 0.8905, 0.8316], ["H", "2a", 0.3151, 0.8195, 0.9374], ["H", "2a", 0.3312, 0.2646, 0.4375], ["H", "2a", 0.3838, 0.812, 0.3302], ["H", "2a", 0.3762, 0.528, 0.8234], ["H", "2a", 0.3553, 0.5341, 0.0587], ["H", "2a", 0.4593, 0.2905, 0.338], ["H", "2a", 0.4533, 0.975, 0.5737], ["O", "2a", 0.2182, 0.5807, 0.1423], ["O", "2a", 0.2306, 0.0965, 0.1983], ["O", "2a", 0.4239, 0.502, 0.0026], ["O", "2a", 0.4093, 0.0683, 0.7693], ["N", "2a", 0.0199, 0.8301, 0.259], ["N", "2a", 0.2061, 0.7919, 0.8762]], "relaxed_in": "r²SCAN+rVV10", "starting_structure": "a measured one from the Crystallography Open Database"}, "values": {"sites": {"C1": {"Vzz_1e21_V_per_m2": 3.43, "asymmetry": 0.25}, "C2": {"Vzz_1e21_V_per_m2": 0.58, "asymmetry": 0.25}, "C3": {"Vzz_1e21_V_per_m2": 0.92, "asymmetry": 0.53}, "C4": {"Vzz_1e21_V_per_m2": 3.4, "asymmetry": 0.28}, "C5": {"Vzz_1e21_V_per_m2": 3.22, "asymmetry": 0.53}, "C6": {"Vzz_1e21_V_per_m2": 2.63, "asymmetry": 0.16}, "C7": {"Vzz_1e21_V_per_m2": 4.01, "asymmetry": 0.34}, "C8": {"Vzz_1e21_V_per_m2": 0.73, "asymmetry": 0.8}, "H1": {"Vzz_1e21_V_per_m2": 2.67, "asymmetry": 0.03, "isotope": "2H", "quadrupole_coupling_size_MHz": 0.185, "highest_NQR_line_MHz": 0.14}, "H2": {"Vzz_1e21_V_per_m2": 2.83, "asymmetry": 0.02, "isotope": "2H", "quadrupole_coupling_size_MHz": 0.195, "highest_NQR_line_MHz": 0.148}, "H3": {"Vzz_1e21_V_per_m2": 2.61, "asymmetry": 0.07, "isotope": "2H", "quadrupole_coupling_size_MHz": 0.181, "highest_NQR_line_MHz": 0.139}, "H4": {"Vzz_1e21_V_per_m2": 2.8, "asymmetry": 0.02, "isotope": "2H", "quadrupole_coupling_size_MHz": 0.194, "highest_NQR_line_MHz": 0.146}, "H5": {"Vzz_1e21_V_per_m2": 2.82, "asymmetry": 0.03, "isotope": "2H", "quadrupole_coupling_size_MHz": 0.195, "highest_NQR_line_MHz": 0.148}, "H6": {"Vzz_1e21_V_per_m2": 2.92, "asymmetry": 0.22, "isotope": "2H", "quadrupole_coupling_size_MHz": 0.202, "highest_NQR_line_MHz": 0.163}, "H7": {"Vzz_1e21_V_per_m2": 2.78, "asymmetry": 0.03, "isotope": "2H", "quadrupole_coupling_size_MHz": 0.192, "highest_NQR_line_MHz": 0.146}, "H8": {"Vzz_1e21_V_per_m2": 2.7, "asymmetry": 0.04, "isotope": "2H", "quadrupole_coupling_size_MHz": 0.187, "highest_NQR_line_MHz": 0.142}, "H9": {"Vzz_1e21_V_per_m2": 1.97, "asymmetry": 0.02, "isotope": "2H", "quadrupole_coupling_size_MHz": 0.136, "highest_NQR_line_MHz": 0.103}, "H10": {"Vzz_1e21_V_per_m2": 2.68, "asymmetry": 0.02, "isotope": "2H", "quadrupole_coupling_size_MHz": 0.185, "highest_NQR_line_MHz": 0.14}, "H11": {"Vzz_1e21_V_per_m2": 2.8, "asymmetry": 0.03, "isotope": "2H", "quadrupole_coupling_size_MHz": 0.194, "highest_NQR_line_MHz": 0.147}, "H12": {"Vzz_1e21_V_per_m2": 2.66, "asymmetry": 0.04, "isotope": "2H", "quadrupole_coupling_size_MHz": 0.184, "highest_NQR_line_MHz": 0.14}, "H13": {"Vzz_1e21_V_per_m2": 2.52, "asymmetry": 0.07, "isotope": "2H", "quadrupole_coupling_size_MHz": 0.174, "highest_NQR_line_MHz": 0.134}, "H14": {"Vzz_1e21_V_per_m2": 2.5, "asymmetry": 0.23, "isotope": "2H", "quadrupole_coupling_size_MHz": 0.173, "highest_NQR_line_MHz": 0.14}, "H15": {"Vzz_1e21_V_per_m2": 2.79, "asymmetry": 0.04, "isotope": "2H", "quadrupole_coupling_size_MHz": 0.193, "highest_NQR_line_MHz": 0.147}, "H16": {"Vzz_1e21_V_per_m2": 2.8, "asymmetry": 0.04, "isotope": "2H", "quadrupole_coupling_size_MHz": 0.194, "highest_NQR_line_MHz": 0.147}, "O1": {"Vzz_1e21_V_per_m2": -12.4, "asymmetry": 0.58, "isotope": "17O", "quadrupole_coupling_size_MHz": 7.65, "highest_NQR_line_MHz": 2.17}, "O2": {"Vzz_1e21_V_per_m2": -14.0, "asymmetry": 0.28, "isotope": "17O", "quadrupole_coupling_size_MHz": 8.66, "highest_NQR_line_MHz": 2.56}, "O3": {"Vzz_1e21_V_per_m2": 15.7, "asymmetry": 0.87, "isotope": "17O", "quadrupole_coupling_size_MHz": 9.73, "highest_NQR_line_MHz": 2.63}, "O4": {"Vzz_1e21_V_per_m2": -12.4, "asymmetry": 0.6, "isotope": "17O", "quadrupole_coupling_size_MHz": 7.7, "highest_NQR_line_MHz": 2.18}, "N1": {"Vzz_1e21_V_per_m2": -7.17, "asymmetry": 0.38, "Vzz_axis": "at 81° to the line to its nearest atom, an H", "isotope": "14N", "quadrupole_coupling_size_MHz": 3.54, "highest_NQR_line_MHz": 3.0}, "N2": {"Vzz_1e21_V_per_m2": 2.66, "asymmetry": 0.51, "Vzz_axis": "towards a neighbouring C", "isotope": "14N", "quadrupole_coupling_size_MHz": 1.31, "highest_NQR_line_MHz": 1.15}}}, "ground_state": {"method": "r²SCAN+rVV10", "program": "dft", "energy_above_hull_meV_per_atom": 114, "magnetic_order": "none"}, "notes_on_the_results": {"notes": ["By Löwdin's projections, N1's p orbital along the axis of Vzz holds 1.60 electrons, and the two across it 1.24 each on average; N2's p orbital along the axis of Vzz holds 1.26 electrons, and the two across it 1.42 each on average. These counts move charge from anions to cations, so they compare only between sites with like neighbours, and to about 0.03 electron. In our tests such counts followed large changes of a gradient, but not always those of about 10%.", "Where the asymmetry is near 1, Vzz's sign and axis say little."]}, "run_times": {"this_property": ["r²SCAN+rVV10 single point with electric field gradients (60 atoms, 80 k-points): 23 s on 16 vCPUs (AMD EPYC).", "r²SCAN+rVV10 single point (60 atoms, 80 k-points): 23 s on 16 vCPUs (AMD EPYC).", "Together these used 12 vCPU-minutes."]}}